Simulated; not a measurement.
{"formula": "ZrO2", "space_group": "Pnma", "property": "electronic permittivity and Born charges", "method": {"name": "HSE06 perturbation theory, with the ions held, on the structure from r²SCAN", "program": "dft", "known_error": "In our tests of HSE06 on 19 crystals without moments, the electronic permittivity was typically 2% from the measured one, and at worst 35% too low."}, "notes": ["The indices and the reflectance, at normal incidence, hold well below the gap and above the vibrations, and the polarisability is by Clausius and Mossotti's relation. A single permittivity is a mean over directions, and the single index and the reflectance follow from the mean electronic permittivity. The principal indices are listed lowest first, and the birefringence is their spread.", "Tensors have x along a and y in the plane of a and b, and a Born tensor is that of the atom at its site's listed position, with a row for each direction of the field. An element's sites are numbered in the structure's order.", "The structure's stability wasn't tested in HSE06.", "The remaining notes are on the crystal's structure and ground state.", "A real form can lie above another if it is made at high pressure or temperature. DFT can also misrank two forms, as r²SCAN puts rutile above anatase, and hcp Co above bcc.", "The gap in r²SCAN is typically 20 to 30% too narrow, by our tests."], "values": {"electronic_permittivity": 4.39, "refractive_index": 2.09, "principal_refractive_indices": [2.049, 2.106, 2.127], "birefringence": 0.078, "reflectance_below_the_gap": 0.125, "electronic_polarisability_Å3_per_formula_unit": 4.54, "electronic_permittivity_tensor": [[4.2, 0, 0], [0, 4.52, 0], [0, 0, 4.44]], "born_charges_e": [{"site": "Zr", "mean": 5.03, "tensor": [[4.75, 0, 0.85], [0, 5.29, 0], [0.01, 0, 5.06]]}, {"site": "O1", "mean": -2.48, "tensor": [[-1.64, 0, 0.71], [0, -2.9, 0], [0.75, 0, -2.88]]}, {"site": "O2", "mean": -2.55, "tensor": [[-3.1, 0, -0.17], [0, -2.38, 0], [-0.34, 0, -2.18]]}]}, "measured": ["Measured on ZrO2 (phase not stated): electronic permittivity 4.8 (refractive index squared).", "Measured on ZrO2 (phase not stated): electronic permittivity 4.84.", "Measured on ZrO2 (phase not stated): refractive index 2.1 (at 633 nm).", "Measured on ZrO2 (phase not stated): refractive index 2.2 (average index).", "Measured on ZrO2 (baddeleyite, P21/c): size of the birefringence 0.07 (greatest minus least index)."], "structure": {"cell": {"a": 7.677, "b": 3.446, "c": 5.418}, "sites": [["Zr", "4c", 0.1693, 0.25, 0.1446], ["O", "4c", 0.3565, 0.25, 0.8703], ["O", "4c", 0.3901, 0.25, 0.392]], "relaxed_in": "r²SCAN", "starting_structure": "a calculated one from the Alexandria database"}, "ground_state": {"method": "r²SCAN", "program": "dft", "energy_above_hull_meV_per_atom": 27, "magnetic_order": "none"}, "notes_on_the_results": {"notes": ["The remaining notes are on the crystal's structure and ground state.", "The crystal lies 27 meV per atom above another structure of this formula, a measured one (COD 2300296) in space group P2_1/c."]}, "run_times": {"this_property": ["HSE06 single point (12 atoms, 24 k-points): 13 s on 16 vCPUs (Intel Xeon).", "HSE06 DFPT permittivity and Born charges with their ground state (12 atoms, 24 k-points, further k-points of its own for the field's response): 61 s on 16 vCPUs (Intel Xeon).", "Together these used 20 vCPU-minutes."]}}